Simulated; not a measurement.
{"formula": "C13H11N", "space_group": "P2_1", "property": "refractive index and optical absorption", "method": {"name": "r²SCAN+rVV10 by independent particles, moved to HSE06's gap, without excitons, local fields, phonons or spin–orbit coupling", "program": "dft", "known_error": "In our tests on three crystals of molecules or rare-gas atoms the refractive index was 6 to 9% too high, partly because their relaxed cells are denser than the measured ones."}, "notes": ["Local fields, which are strong in a molecule or a molecular ion, would lower the index most along its bonds, and can halve the birefringence.", "The onsets rest on HSE06's gap, which is too narrow in such crystals, and leave out excitons, which lower a real edge and so take back much of that error, or reverse it. In our two tests, that gap lay 0.3 and 0.4 eV above the measured edge of absorption.", "Coordinates of k are in the reciprocal axes of the conventional cell.", "The remaining notes are on the crystal's structure and ground state.", "In a crystal of molecules, the gap in r²SCAN+rVV10 was typically 35 to 45% narrower than by G₀W₀ in our tests."], "structure": {"cell": {"a": 7.625, "b": 5.705, "c": 10.362, "beta": 106.23}, "sites": [["C", "2a", 0.0148, 0, 0.1859], ["C", "2a", 0.0642, 0.2842, 0.7972], ["C", "2a", 0.0785, 0.6482, 0.9168], ["C", "2a", 0.1536, 0.7275, 0.4202], ["C", "2a", 0.1956, 0.6074, 0.5426], ["C", "2a", 0.2008, 0.0604, 0.2756], ["C", "2a", 0.2312, 0.2179, 0.8857], ["C", "2a", 0.2383, 0.9426, 0.4104], ["C", "2a", 0.2456, 0.5838, 1.0046], ["C", "2a", 0.3206, 0.3667, 0.9891], ["C", "2a", 0.3199, 0.7011, 0.6553], ["C", "2a", 0.3594, 0.0358, 0.525], ["C", "2a", 0.4014, 0.9169, 0.6471], ["H", "2a", 0.0174, 0.8155, 0.929], ["H", "2a", 0.048, -0.0022, 0.6754], ["H", "2a", 0.1303, 0.4405, 0.5485], ["H", "2a", 0.2172, 0.2503, 0.287], ["H", "2a", 0.2895, 0.0493, 0.8728], ["H", "2a", 0.3051, 1.0049, 0.2267], ["H", "2a", 0.3156, 0.702, 0.0843], ["H", "2a", 0.3506, 0.6047, 0.7493], ["H", "2a", 0.4239, 0.2027, 0.5175], ["H", "2a", 0.4499, 0.3113, 0.0567], ["H", "2a", 0.4994, 0.9913, 0.734], ["N", "2a", 0.0248, 0.6377, 0.3081]], "relaxed_in": "r²SCAN+rVV10", "starting_structure": "a measured one from the Crystallography Open Database"}, "values": {"refractive_index_at_long_wavelengths": 1.88, "electronic_permittivity": 3.54, "refractive_index_at_589_nm": 1.95, "refractive_index_at_589_nm_by_polarisation": {"at 28° from a": 1.7, "along b": 1.95, "at 44° from c": 2.18}, "birefringence_at_long_wavelengths": 0.407, "birefringence_at_589_nm": 0.478, "abbe_number": 17, "onset_of_direct_absorption_at_1_per_μm_eV": 3.96, "onset_above_band_gap_eV": 0.08, "onset_of_direct_absorption_at_10_per_μm_eV": 4.01, "direct_absorption_at_589_nm_per_μm": 0, "efficiency_of_an_ideal_solar_cell_0.5_μm_thick_by_direct_absorption_percent": 0.0}, "ground_state": {"method": "r²SCAN+rVV10", "program": "dft", "energy_above_hull_meV_per_atom": 137, "magnetic_order": "none"}, "notes_on_the_results": {"notes": ["Every transition is moved up by 0.71 eV, which makes the least direct gap 3.96 eV, as in HSE06. The band gap in HSE06 is 3.87 eV, and without phonons nothing is absorbed between the two.", "The transition across r²SCAN+rVV10's least direct gap, at a point near k = (0.37, 0.01, −0.21), is weak: its Kane energy 2|p|²/m is 0.21 eV, as a mean over polarisations. The first transition at that point whose mean Kane energy is 1 eV or more lies 1.41 eV higher. But absorption is strong just above that gap, so the transition across the least direct gap doesn't describe the edge.", "The polarisations' onsets lie close together: their spread, from where one reaches 1 per μm to where all do, is 0.03 eV.", "Up to 11 eV, the mean ε₂, smoothed by 0.1 eV, has peaks of 4.2 at 4.5 eV, 6.3 at 5.7 eV and 0.74 at 7.8 eV.", "The remaining notes are on the crystal's structure and ground state.", "Its volume ends 8% smaller than in the measured structure from which it began. The calculation leaves out thermal and zero-point expansion."]}, "run_times": {"this_property": ["HSE06 single point with band energies (50 atoms, 12 k-points, bands at 9 k-points): 18 s on 16 vCPUs (AMD EPYC).", "r²SCAN+rVV10 single point with independent-particle optics (50 atoms, 40 k-points, 20-point k-mesh for the optics, 180 bands, k·p interpolation between the k-points): 24 s on 16 vCPUs (AMD EPYC).", "r²SCAN+rVV10 single point with independent-particle optics (50 atoms, 40 k-points, 1 k-point for the optics, 68 empty bands): 21 s on 16 vCPUs (Intel Xeon).", "Together these used 17 vCPU-minutes."]}}